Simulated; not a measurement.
{"formula": "Na2MgHfO4", "space_group": "P2/m", "property": "band gap", "method": {"name": "HSE06, without phonons or spin–orbit coupling, but for the values that name the coupling", "program": "our DFT code", "known_error": "In our tests on crystals other than halides to which it gave 4 to 6 eV, HSE06 missed 14 measured band gaps by 0.4 eV on average, nearly always too narrow, and 28 edges of absorption by as much, either way."}, "notes": ["The change that spin–orbit coupling makes to the gap is from HSE06 made self-consistent with it."], "structure": {"cell": {"a": 5.396, "b": 3.154, "c": 5.695, "beta": 108.44}, "sites": [["Na", "1a", 0, 0, 0], ["Na", "1e", 0.5, 0.5, 0], ["Mg", "1f", 0, 0.5, 0.5], ["Hf", "1g", 0.5, 0, 0.5], ["O", "2m", 0.2418, 0, 0.7017], ["O", "2n", 0.2728, 0.5, 0.2922]], "relaxed_in": "r²SCAN", "starting_structure": "a calculated one, made by putting other elements into a structure from the Materials Project or the Crystallography Open Database and relaxing it with the learned potential PET-OMat"}, "values": {"band_gap_eV": 5.7, "gap_type": "direct", "valence_top_at": "Γ", "conduction_bottom_at": "Γ", "least_direct_gap_eV": 5.7, "band_gap_with_spin_orbit_eV": 5.69, "least_direct_gap_with_spin_orbit_eV": 5.69}, "ground_state": {"method": "r²SCAN", "program": "our DFT code", "energy_above_hull_meV_per_atom": 39, "band_gap_eV": 4.59, "band_gap_with_spin_orbit_eV": 4.58, "magnetic_order": "none"}, "repeats": [{"of": "relaxation and ground state", "report": ["VASP relaxed Na₂MgHfO₄ again in r²SCAN, from our DFT code's structure but with its own starting spins, with VASP's own PAW files and energies of the elements. Our DFT code's values are in brackets.", "It has space group P2/m, with a = 5.388 Å (5.396 Å), b = 3.149 Å (3.154 Å), c = 5.684 Å (5.695 Å), β = 108.46° (108.44°), and no atom shifted by more than 0.003 Å within the cell.", "Formation energy: −2.870 eV per atom (−2.840).", "Volume: 11.43 Å³ per atom (11.49).", "Gap in HSE06: 5.65 eV (5.70).", "Gap in r²SCAN: 4.57 eV (4.59).", "For the gap, VASP ran HSE06 on a coarse k-mesh. Its gap is corrected by the change in our DFT code's from that mesh to the ground state's, which is under 0.01 eV."], "run_times": {"this_calculation": ["The learned potential PET-OMat, finite-difference Hessian to precondition DFT's relaxation (8 atoms): 8 s on 4 vCPUs (AMD EPYC).", "Our DFT code, HSE06 single point with band energies (8 atoms, 45 k-points, bands at 1 k-point): 5 s on 16 vCPUs (Intel Xeon)."]}}], "run_times": {"this_property": ["Our DFT code, HSE06 single point with band energies (8 atoms, 54 k-points, bands at 7 k-points): 6 s on 16 vCPUs (AMD EPYC).", "Our DFT code, HSE06 single point (8 atoms, 48 k-points): 11 s on 16 vCPUs (Intel Xeon).", "Our DFT code, HSE06+SOC single point (8 atoms, 48 k-points): 22 s on 16 vCPUs (Intel Xeon).", "Together these used 10 vCPU-minutes."]}}